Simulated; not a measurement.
{"property": "formation energy and charge levels of a defect in a 2D semiconductor or insulator", "host": "monolayer WSe₂ (2H)", "formula": "WSe2", "defect": "Te on a site of Se", "symbol": "Te_Se", "series": ["Atoms on a site of Se, in monolayer WSe₂, with what is put in changing", "Monolayers with Te on the site of an anion, with the host changing", "Te_Se in monolayer WSe₂, with the biaxial strain changing"], "method": "Plane-wave PAW DFT in our DFT code, on a free-standing monolayer that repeats only in its plane, with no symmetry and no vibrations. r²SCAN+rVV10 made 58 rough relaxations in a cell of 48 sites at one k-point, from different sites, remade bonds, random moves and net spins, and from the lowest neutral shapes among 120 relaxations in the learned potential PET-MAD and in another. r²SCAN+rVV10 relaxed the lowest few at each charge in the main cell of 108 sites at Γ, and HSE06, which has no dispersion here, relaxed the lowest few of those, and each charge's shape at the next. r²SCAN+rVV10 also tried HSE06's lowest. rev-vdW-DF2 relaxed only r²SCAN+rVV10's lowest, or failing that HSE06's. Each of these three functionals has its own lattice, which is held. Forces were brought under 0.025 eV/Å. The charges from −2 to +2 were tried. The screened hybrid is a single point on HSE06's structure. It is r²SCAN with a share of exact exchange that follows the sheet's calculated screening, from 6% at short range to 100% at long range. Spin–orbit coupling is only in the values that name it, which are single points with any moment along the normal. Each listed charge's lowest state in the main cell was tested by our DFT code's search for lower electronic states. A charged cell is corrected to a lone defect by our own form of the dielectric-slab correction (after Komsa and others, Phys. Rev. X 4, 031044), with r²SCAN+rVV10's static polarisabilities and the far atoms' potentials.", "lab_check_and_known_error": "This kind missed its lab check for levels, sites and ionisation energies, and passed it for the type of doping. The levels were measured by tunnelling in Mo and W dichalcogenides on substrates, while these sheets are free, and are themselves uncertain by 0.1 to 0.35 eV. With spin–orbit shifts added, HSE06's one-electron levels missed 21 measured depths by 0.30 eV on average (14% of the gap, against a mark of 10%), mostly by being shallower, and ordered 87% of clearly different pairs rightly. Its charge transition levels missed 12 by 0.29 eV (15%), the screened hybrid's by 0.27 (14%), and both ordered only 55% rightly. HSE06 had the measured type of doping in 24 of 26 cases, and the site, shape or spin in 10 of 14, some of them measured on thicker crystals, and two hosts' ionisation energies missed by 3% on average. Before doubtful measurements were set aside those were 25 of 29, 10 of 15 and, for three hosts, 6%. No formation energy was checked against a measurement. In r²SCAN+rVV10, and mostly in Mo and W dichalcogenides, a cell about twice as large moved formation energies and levels by 0.02 eV on average (under 1% of the mean energy or gap), though a shallow carrier's can move by 0.2. In that functional VASP repeated 49 formation energies to 0.02 eV on average (0.7% of their mean size), and 99 levels to under 0.01 eV (0.3% of the gap). In 59 cases from across this kind, a search with three times the starts found an HSE06 state that was over 0.1 eV lower (4% of a typical gap) at 10 of 195 charges, by up to 0.85 eV, though at none in a Mo or W dichalcogenide.", "definitions": "A defect counts as named while its guests stay near their sites and no other atom leaves its own by most of a bond. Other defects of the same atoms, such as swaps, weren't searched in full. Charge transition levels are thermodynamic, between the lowest shapes and spins found at each charge, and include the weakly screened energy of charging a sheet in vacuum. Of the band gaps, only the screened hybrid's and G₀W₀'s have that energy too, so a level just beyond another method's edge (a negative depth) can be inside a free sheet's gap. The screened hybrid's depths can be a few tenths of an eV too large, as its gap is mostly wider than G₀W₀'s and lacks spin–orbit coupling. A substrate or a dielectric would narrow the gap, and make donors and acceptors shallower. A carrier spreads over the cell if its mean weight on the outer half of the atoms is over 60% of that on all. A charge that is only such a carrier isn't counted, and a method that doesn't hold a charge has no value for its levels. A defect that is positive at mid-gap acts as a donor, and one that is negative as an acceptor, while a neutral one may still be a deep trap. There two charges are given where a level lies within 0.1 eV, and a neutral defect's spread carrier counts as given up. The screening length is 2π times the in-plane polarisability. One-electron levels are Kohn–Sham eigenvalues above that method's valence band, aligned by the far atoms with no charge correction. They're among the ten bands on either side of the last filled one, less those that spread over the cell. Without spin or spin–orbit coupling each holds two electrons. HSE06's solid reservoirs have r²SCAN+rVV10's cells, which are scaled to its own minimum unless they hold layers, chains or molecules. In a limit that is rich in one of the host's elements, the monolayer sets the other's, and no further compound is considered. A method in which the monolayer is unstable against its elements has no such limits. Heights count from the bent sheet, and nearest atoms are in Å from the defect's middle, with z along the normal. Moments are Hirshfeld's. A small v is a vacancy.", "notes": ["At the charge +2, r²SCAN+rVV10 didn't hold a further hole at the defect.", "At the charge +1, r²SCAN+rVV10 didn't hold a further hole at the defect.", "At the charge -1, HSE06 didn't hold a further electron at the defect.", "At the charge -2, r²SCAN+rVV10 didn't hold a further electron at the defect."], "host_values": {"lattice_constants_Å": {"HSE06": [3.287], "r²SCAN+rVV10": [3.299], "rev-vdW-DF2": [3.304]}, "bonds_in_HSE06_Å": {"W–Se": [2.52]}, "band_gap_eV": {"HSE06": 2.08, "screened hybrid": 2.58, "r²SCAN+rVV10": 1.7, "rev-vdW-DF2": 1.6, "r²SCAN+rVV10 with spin–orbit coupling": 1.41, "G₀W₀ from r²SCAN, on HSE06's structure": 2.35}, "valence_band_from_the_vacuum_eV": {"HSE06": -5.47, "screened hybrid": -5.77, "r²SCAN+rVV10": -5.34, "rev-vdW-DF2": -5.31, "r²SCAN+rVV10 with spin–orbit coupling": -5.09}, "static_screening_length_in_r²SCAN+rVV10_Å": 44.1, "formation_energy_eV_per_formula_unit": {"HSE06": -1.94, "r²SCAN+rVV10": -1.62, "rev-vdW-DF2": -1.48}}, "formation_energy_when_neutral_eV": {"from solid Te (P3_121) and solid Se (P3_121)": {"HSE06": 0.85, "r²SCAN+rVV10": 0.88, "rev-vdW-DF2": 0.83}, "on the two limits": "They are lower bounds, since a guest's own compounds with the host's elements may form first, which can raise them by several eV.", "W-rich, with Te from solid Te (P3_121)": {"HSE06": -0.12, "r²SCAN+rVV10": 0.07, "rev-vdW-DF2": 0.09}, "Se-rich, with Te from solid Te (P3_121)": {"HSE06": 0.85, "r²SCAN+rVV10": 0.88, "rev-vdW-DF2": 0.83}}, "charge_with_the_Fermi_level_at_mid_gap": {"HSE06": "0", "screened hybrid": "0", "r²SCAN+rVV10": "0", "rev-vdW-DF2": "0"}, "charges_stable_within_the_gap": {"HSE06": [0], "screened hybrid": [0]}, "charge_transition_levels": [], "agreement_of_the_methods": "HSE06, r²SCAN+rVV10 and rev-vdW-DF2 agree on the sign of the formation energy from the elements, and span 0.05 eV, or 6% of the largest. HSE06, screened hybrid, r²SCAN+rVV10 and rev-vdW-DF2 agree on its charge at mid-gap.", "states": [{"charge": 0, "method": "HSE06", "net_spin_μB": 0, "structure": "One Te lies 0.25 Å outwards from a site of Se, with 3 W at 2.70 Å.", "Bader_charges_e": ["Te -0.25"], "one_electron_levels_in_the_gap_eV": {"HSE06": [], "r²SCAN+rVV10 with spin–orbit coupling": []}, "nearest_atoms": ["Te 0.00 0.00 1.95", "W 0.00 -1.93 0.06", "W -1.67 0.96 0.06", "W 1.67 0.96 0.06", "Se 0.00 0.00 -1.56", "Se 1.67 -2.88 1.69", "Se 3.33 0.00 1.69", "Se -1.66 2.88 1.69", "Se 1.66 2.88 1.69", "Se -3.33 0.00 1.69", "Se -1.66 -2.88 1.69"]}], "run_times": ["r²SCAN+rVV10 single point in our DFT code (48 atoms): 18 s on 4 vCPUs (AMD EPYC).", "r²SCAN+rVV10 rough relaxations of the search, up to eight in turn, in our DFT code, 14 runs (48 atoms): 26 to 2,234 s each on 4 vCPUs (AMD EPYC, Intel Xeon).", "relaxations with a learned potential, and not DFT (48 atoms): 2 s on one shared H100.", "relaxations with the learned potential PET-MAD, and not DFT (48 atoms): 46 s on 16 vCPUs (Intel Xeon).", "r²SCAN+rVV10 single point in our DFT code, 3 runs (108 atoms): 36 to 56 s each on 16 vCPUs (AMD EPYC).", "r²SCAN+rVV10 relaxation in our DFT code, 8 runs (108 atoms): 48 to 727 s each on 16 vCPUs (AMD EPYC, Intel Xeon).", "HSE06 single point in our DFT code (108 atoms): 14 s on one H200.", "HSE06 relaxation in our DFT code (108 atoms): 14 s on one H200.", "HSE06 relaxation in our DFT code (108 atoms): 1,603 s on 16 vCPUs (Intel Xeon).", "HSE06 search for a lower electronic state in our DFT code (108 atoms): 48 s on one H200.", "r²SCAN+rVV10 search for a lower electronic state in our DFT code (108 atoms): 309 s on 16 vCPUs (AMD EPYC).", "screened hybrid single point in our DFT code (108 atoms): 24 s on one H100.", "screened hybrid single point with a search for a lower electronic state in our DFT code (108 atoms): 43 s on one H200.", "rev-vdW-DF2 single point in our DFT code (108 atoms): 27 s on 16 vCPUs (AMD EPYC).", "rev-vdW-DF2 relaxation with a search for a lower electronic state in our DFT code (108 atoms): 41 s on 16 vCPUs (AMD EPYC).", "r²SCAN+rVV10 spin–orbit single point in our DFT code (108 atoms): 14 s on one H100.", "r²SCAN+rVV10 spin–orbit single point with a search for a lower electronic state in our DFT code (108 atoms): 23 s on one H200."]}